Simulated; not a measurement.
{"formula": "C12H8Cl2N2O2Os", "space_group": "Pc", "property": "refractive index and optical absorption", "method": {"name": "r²SCAN+rVV10 by independent particles, moved to HSE06's gap, without excitons, local fields, phonons or spin–orbit coupling", "program": "dft", "known_error": "In our tests on three crystals of molecules or rare-gas atoms the refractive index was 6 to 9% too high, partly because their relaxed cells are denser than the measured ones."}, "notes": ["If p, d or f levels of Os form a band edge, spin–orbit coupling mixes them, which can brighten a weak or forbidden transition, though not one that parity forbids.", "If this gap lies between the filled and the empty d levels of Os, excitations within that shell can absorb light far below it.", "The onsets rest on HSE06's gap, which is too narrow in such crystals, and leave out excitons, which lower a real edge and so take back much of that error, or reverse it. In our two tests, that gap lay 0.3 and 0.4 eV above the measured edge of absorption.", "Coordinates of k are in the reciprocal axes of the conventional cell.", "The remaining notes are on the crystal's structure and ground state.", "In a crystal of molecules, the gap in r²SCAN+rVV10 was typically 35 to 45% narrower than by G₀W₀ in our tests."], "caution": "Some of these results are doubtful; see the notes after them.", "structure": {"cell": {"a": 8.1, "b": 6.789, "c": 12.966, "beta": 113.48}, "sites": [["N", "2a", 0, 0.0604, 0], ["N", "2a", 0.0127, 0.3949, 0.8987], ["H", "2a", 0.1355, 0.1698, 0.6045], ["H", "2a", 0.165, 0.3873, 0.3664], ["H", "2a", 0.55, 0.1148, 0.8725], ["H", "2a", 0.5602, 0.3808, 0.8019], ["H", "2a", 0.5596, 0.1941, 0.4717], ["H", "2a", 0.5928, 0.3064, 0.2196], ["H", "2a", 0.8614, 0.3414, 0.5929], ["H", "2a", 0.9057, 0.1878, 0.2492], ["Os", "2a", 0.231, 0.2175, 0.0056], ["C", "2a", 0.0046, 0.109, 0.5543], ["C", "2a", 0.03, 0.4357, 0.351], ["C", "2a", 0.3971, 0.0388, 0.0993], ["C", "2a", 0.4174, 0.3721, 1.0017], ["C", "2a", 0.6788, 0.052, 0.9251], ["C", "2a", 0.6841, 0.1229, 0.4813], ["C", "2a", 0.6931, 0.4334, 0.8156], ["C", "2a", 0.7121, 0.3902, 0.268], ["C", "2a", 0.8389, 0.1421, 0.9361], ["C", "2a", 0.8458, 0.3278, 0.881], ["C", "2a", 0.8496, 0.2045, 0.5476], ["C", "2a", 0.8826, 0.3243, 0.2845], ["O", "2a", 0.4967, 0.076, 0.6566], ["O", "2a", 0.5334, 0.4684, 0.9996], ["Cl", "2a", 0.2025, 0.0428, 0.8379], ["Cl", "2a", 0.2103, 0.4064, 0.1573]], "relaxed_in": "r²SCAN+rVV10", "starting_structure": "a measured one from the Crystallography Open Database"}, "values": {"refractive_index_at_long_wavelengths": 1.9, "electronic_permittivity": 3.62, "refractive_index_at_589_nm": 1.98, "refractive_index_at_589_nm_by_polarisation": {"at 3° from c": 1.83, "nearly perpendicular to the bc plane": 2.04, "along b": 2.07}, "birefringence_at_long_wavelengths": 0.2, "birefringence_at_589_nm": 0.239, "abbe_number": 13, "onset_of_direct_absorption_at_1_per_μm_eV": 3.07, "onset_above_band_gap_eV": 0.05, "onset_of_direct_absorption_at_10_per_μm_eV": 3.28, "direct_absorption_at_589_nm_per_μm": 0, "efficiency_of_an_ideal_solar_cell_0.5_μm_thick_by_direct_absorption_percent": 2.8}, "ground_state": {"method": "r²SCAN+rVV10", "program": "dft", "energy_above_hull_meV_per_atom": 218, "magnetic_order": "none"}, "notes_on_the_results": {"notes": ["Every transition is moved up by 0.88 eV, which makes the least direct gap 3.07 eV, as in HSE06. The band gap in HSE06 is 3.02 eV, and without phonons nothing is absorbed between the two.", "The transition across r²SCAN+rVV10's least direct gap, at the zone-boundary point k = (0.5, 0.5, 0), is weak: its Kane energy 2|p|²/m is 0.11 eV, as a mean over polarisations. That is summed over the 2 transitions within about 0.03 eV of the lowest. The first transition at that point whose mean Kane energy is 1 eV or more lies 1.15 eV higher.", "The polarisations' onsets lie close together: their spread, from where one reaches 1 per μm to where all do, is 0.06 eV.", "Up to 10 eV, the mean ε₂, smoothed by 0.1 eV, has 6 peaks, of which the lowest in energy and the most prominent are 1.3 at 3.3 eV, 5.2 at 4.3 eV, 3.1 at 5.5 eV and 6.0 at 6.5 eV.", "Sunlight (AM1.5G) offers 1.8 mA/cm² above the band gap of 3.02 eV, of which a film 500 nm thick on a mirror, with no reflection at its front, absorbs 1.1 by direct transitions. With only the radiative loss of a perfect absorber with that gap, a film's efficiency would be 2.8%.", "Spin–orbit coupling, which is left out, narrows the least direct gap by 0.09 eV, and may move the onsets by as much."]}, "run_times": {"this_property": ["HSE06 single point with band energies (54 atoms, 18 k-points, bands at 6 k-points): 57 s on 32 vCPUs (Intel Xeon).", "r²SCAN+rVV10 single point with independent-particle optics (54 atoms, 24 k-points, 265 bands, k·p interpolation between the k-points): 76 s on 16 vCPUs (Intel Xeon).", "r²SCAN+rVV10 single point with independent-particle optics (54 atoms, 24 k-points, 1 k-point for the optics, 84 empty bands): 55 s on 16 vCPUs (Intel Xeon).", "Together these used 65 vCPU-minutes."]}}